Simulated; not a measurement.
{"formula": "LiNbF6", "space_group": "R-3", "property": "band gap", "method": {"name": "HSE06, without phonons or spin–orbit coupling, but for the values that name the coupling", "program": "dft", "known_error": "We have no test on such crystals, and in our tests on other compounds of early transition metals HSE06 was usually wider than the measured gap, mostly an edge of absorption, by 0.4 to 1.0 eV."}, "notes": ["HSE06's band edges were sought on its k-mesh, at points where the ground state's bands lie at or near their edges, and where its own levels pointed to a narrower gap. So a place that symmetry doesn't fix is usually taken from those bands, and is only rough.", "Coordinates of k are in the reciprocal axes of the conventional cell."], "values": {"band_gap_eV": 7.61, "gap_type": "indirect", "valence_top_at": "Γ", "conduction_bottom_at": "zone-boundary point k = (0.5, 0, 0.5)", "least_direct_gap_eV": 7.66, "least_direct_gap_at": "near k = (0.33, −0.32, 0.05)", "band_gap_with_spin_orbit_eV": 7.58}, "structure": {"cell": {"a": 5.203, "c": 13.611}, "sites": [["Li", "3a", 0, 0, 0], ["Nb", "3b", 0, 0, 0.5], ["F", "18f", 0.0091, 0.4027, 0.2475]], "relaxed_in": "r²SCAN", "starting_structure": "a calculated one from the Materials Project"}, "ground_state": {"method": "r²SCAN", "program": "dft", "energy_above_hull_meV_per_atom": 0, "band_gap_eV": 6.13, "magnetic_order": "none"}, "notes_on_the_results": {"notes": ["The gap with spin–orbit coupling is HSE06's, less the 0.03 eV that the coupling takes from the gap in r²SCAN on this structure."]}, "run_times": {"this_property": ["HSE06 single point with band energies (8 atoms, 4×4×4 k-mesh, bands at 1 k-point): 10 s on 16 vCPUs (AMD EPYC).", "r²SCAN+SOC single point with band energies (8 atoms, 98 k-points, with a search for the band edges over many further k-points): 8 s on 16 vCPUs (AMD EPYC).", "Together these used 4.8 vCPU-minutes.", "Of these, the runs added for a study of the band edges with spin–orbit coupling (methods run: r²SCAN+SOC) used 2.1 vCPU-minutes.", "A calculation may also rest on runs that weren't added for it."]}}